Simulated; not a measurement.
{"step": "SiHF2* → SiHF* + F*", "face": "Ir(211)", "about": "Part of a network of reactions for the thermal atomic layer deposition of Ir on itself. The slab was cut from the crystal at rev-vdW-DF2's lattice (a = 3.859 Å), and is 8.5 Å thick, with its lowest 50% of atoms held. It has (111) terraces three atoms wide, between (100) steps. In rev-vdW-DF2's tests of this slab with Cl, CO and an adatom, a finer k-mesh than the energies' moved an energy of adsorption by up to 0.008 eV (0.4%), a wider cell (where the site was the same) by 0.009 eV (0.5%), and more held layers by 0.02 eV (1.2%), where the percentages are of those energies' mean size.", "method": "Plane-wave PAW DFT in our DFT code. rev-vdW-DF2 made the structures and vibrations, from starts that learned potentials proposed, and r²SCAN+rVV10, optB88-vdW and RPBE are single points on those structures. optB88-vdW is close kin to rev-vdW-DF2, so their agreement shows little, and RPBE has no dispersion, so it binds large fragments too weakly. A star marks what is adsorbed. Each fragment is alone in its cell on a clean face, where a film that grows is crowded and rough. Energies are electronic, with no zero-point energy unless they say so. The slab is Ir72, with its lowest 36 atoms held, in a cell of 1.09 nm² by 25 Å, with a dipole correction. Its k-mesh is 2×2 shifted for structures and 3×3 shifted for energies, which are extrapolated from a Gaussian smearing of 0.2 eV. Each energy had a search for lower electronic states. rev-vdW-DF2's also tested for a magnet, and the other methods have spin only where it found one. Wavenumbers are with the slab held still, so by the reduced mass the stretch of a bond to one of its atoms is too low, by up to about half where that atom is much the lighter. Reactants and products are each at their lowest found, and apart, from runs that aren't among those timed here. Atoms count as bonded within 1.22 times the sum of their covalent radii plus 0.1 Å, and hollows of different stacking aren't told apart.", "search": "The learned potential PET-MAD began 18 scans and 40 guesses with the bonds half made, and refined the lowest, which it also tried at 24 other places. Another learned potential climbed from 32 copies of the lowest tops. DFT tried 4 of the lowest paths, and a lower one may exist. Moves between sites and conformers are taken to be faster than the step. One calculator jumped between all these structures, which is the likely cause of any warning on its trajectory's energy.", "known_errors": ["Against 15 barriers of small molecules on Ru, Rh, Ir and NiAl, derived from measurements (three are those of functionals that match molecular beams, one of them RPBE), the mean absolute error was 0.41 eV (46% of the mean size) in rev-vdW-DF2, 0.50 (55%) in r²SCAN+rVV10, 0.35 (39%) in optB88-vdW and 0.16 (18%) in RPBE. On average rev-vdW-DF2 put the 7 from the gas 0.56 eV (77%) too low, the 5 splittings on the surface 0.29 eV (31%) too low and the 3 recombinations 0.28 eV (22%) too high. In rev-vdW-DF2, 29 differences between them of over 0.2 eV (0.87 on average) were 58% off, and 86% had the right sign. So rev-vdW-DF2 missed our pass mark (0.2 eV and 25%, with differences under 50% off and 85% right in sign). RPBE met it. Trends between faces are barely tested. No measured case had a halogen, a precursor or a large ligand, or was on Mo or a silicide.", "A random 162 steps were searched again on PET-MAD alone, about three times as hard and from another seed. In rev-vdW-DF2 its top was over 0.1 eV lower (about 14% of a typical barrier) in 24, and that much higher in 11. Only 10 of the lower ones were converged saddles that lead to the products, and those were at most 0.5 eV lower.", "As a test of the program alone, VASP made r²SCAN+rVV10 single points on the same structures for 1099 steps of smaller fragments without spin. Its barriers differed from our DFT code's by a mean 0.004 eV (0.6% of their mean size), and by at most 0.03."], "outcome": "The top is a saddle that was converged on DFT's forces, with a negative curvature along its mode. DFT relaxations from its two sides gave the structures before and after it. Those could stop at 0.05 eV/Å, so either may be a shelf and no true minimum.", "top_above_the_reactants_eV": {"rev-vdW-DF2": 0.94, "r²SCAN+rVV10": 0.95, "optB88-vdW": 1.01, "RPBE": 0.98, "range": "0.07 eV, 7% of their mean size (0.07 eV without RPBE)"}, "reaction_energy_eV": {"rev-vdW-DF2": 0.33, "r²SCAN+rVV10": 0.27, "optB88-vdW": 0.42, "RPBE": 0.41, "range": "0.15 eV, 42% of their mean size (0.15 eV without RPBE)", "signs": "agree"}, "rates": {"about": "By transition-state theory, at kT/h over the highest in free energy of the top and the two sides, with no tunnelling, diffusion or count of equivalent paths. Where two fragments meet, a constant is per site, and is to be multiplied by both coverages. The adsorbate's atoms vibrate harmonically on a rigid slab, with imaginary modes and those under 50 cm⁻¹ raised to that, which understates the entropy of what is loosely bound.", "°C": [200, 300, 400], "forward": {"rev-vdW-DF2_zero_point_change_to_the_top_eV": -0.04, "rev-vdW-DF2_prefactor_over_the_top_at_300_°C_per_s": "2.3e+12", "log10_rate_constant_per_s": {"rev-vdW-DF2": [2.7, 4.5, 5.7], "r²SCAN+rVV10": [2.6, 4.3, 5.6], "optB88-vdW": [2.0, 3.9, 5.2], "RPBE": [2.3, 4.1, 5.4], "range": [0.7, 0.6, 0.5], "range_without_RPBE": [0.7, 0.6, 0.5]}}, "backward": {"rev-vdW-DF2_zero_point_change_to_the_top_eV": 0.0, "rev-vdW-DF2_prefactor_over_the_top_at_300_°C_per_s": "5.0e+12", "log10_rate_constant_per_s": {"rev-vdW-DF2": [6.3, 7.4, 8.2], "r²SCAN+rVV10": [5.5, 6.8, 7.7], "optB88-vdW": [6.5, 7.6, 8.4], "RPBE": [6.6, 7.7, 8.5], "range": [1.1, 0.9, 0.8], "range_without_RPBE": [1.0, 0.8, 0.7]}}}, "in_rev-vdW-DF2": {"apart": {"SiHF2*": "Si to 1 Ir", "F*": "F to 2 Ir", "SiHF*": "Si to 2 Ir"}, "along_the_path": {"before": {"eV_against_the_top_on_the_structures_mesh": -0.93, "parting_F1–Si2_Å": 1.67, "bonded": "Si to 1 Ir"}, "top": {"eV_against_the_top_on_the_structures_mesh": 0.0, "parting_F1–Si2_Å": 2.41, "bonded": "F to 1 Ir; Si to 2 Ir"}, "after": {"eV_against_the_top_on_the_structures_mesh": -0.41, "parting_F1–Si2_Å": 3.2, "bonded": "F to 2 Ir; Si to 2 Ir"}}, "at_the_top": {"bonds_to_the_slab_Å": {"F1–Ir(s)": [2.06], "Si2–Ir(s)": [2.33, 2.45]}, "own_bonds_Å": {"Si2–H3": 1.49, "Si2–F4": 1.6}, "bader_charge_e": 0.17, "bader_charges_e": {"F1": -0.61, "Si2": 2.23, "H3": -0.61, "F4": -0.84}, "work_function_eV": {"clean": 5.53, "with_it": 5.95}, "d_band_centre_of_the_bonded_atoms_when_clean_eV": -1.9, "largest_move_of_a_slab_atom_Å": 0.09, "wavenumbers_cm-1": "190i 40 70 129 160 197 354 420 565 791 856 2165", "structure_Å": "F1 0.00 0.00 1.94; Si2 -1.46 1.91 1.76; H3 -0.37 2.88 2.08; F4 -2.05 1.44 3.18; Ir(s) -0.86 0.24 0.08; Ir(s) -3.01 1.93 0.02"}}, "run_times": ["a search for a fragment's poses with the learned potential PET-MAD (76 atoms): 438 s on 16 vCPUs (AMD EPYC).", "a search for a step's saddles with the learned potential PET-MAD (76 atoms): 1,188 s on 16 vCPUs (AMD EPYC).", "rev-vdW-DF2 search for a saddle and its ends in our DFT code, with the learned potential PET-MAD choosing the steps, 2 runs (76 atoms): 391 to 1,323 s each on 16 vCPUs (AMD EPYC, Intel Xeon).", "rev-vdW-DF2 relaxation of a slab in our DFT code (72 atoms): 37 s on 16 vCPUs (AMD EPYC).", "rev-vdW-DF2 single point on a slab in our DFT code, with a search for lower electronic states, 3 runs (72 to 76 atoms): 23 to 837 s each on 16 vCPUs (AMD EPYC, Intel Xeon).", "r²SCAN+rVV10 single point on a slab in our DFT code, with a search for lower electronic states, 2 runs (72 to 76 atoms): 120 to 186 s each on 16 vCPUs (AMD EPYC).", "optB88-vdW single point on a slab in our DFT code, with a search for lower electronic states, 2 runs (72 to 76 atoms): 48 to 51 s each on 16 vCPUs (AMD EPYC).", "RPBE single point on a slab in our DFT code, with a search for lower electronic states, 2 runs (72 to 76 atoms): 37 to 50 s each on 16 vCPUs (AMD EPYC).", "searches for saddles and their ends with a learned potential, and not DFT (76 atoms): 15 s on one shared H100.", "rev-vdW-DF2 force constants of an adsorbate by finite differences in our DFT code (76 atoms): 411 s on 16 vCPUs (AMD EPYC)."]}